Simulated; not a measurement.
{"formula": "Cu2CdGeTe2Se2", "space_group": "C2", "property": "surface energy and band edges", "of": {"face": "(0 0 1)", "termination": "half a plane of Cd, with Te at 0.69 Å beneath it as cut"}, "method": {"name": "r²SCAN+rVV10 on a slab, with HSE06 for the band edges that are marked so", "program": "dft", "known_error": "In our tests on ten faces, ionisation energies were on average 0.4 eV off in HSE06 and 0.8 in r²SCAN, and up to 1.1 and 1.7 too low (MgO), and seven faces' affinities 0.3 and 0.4 eV off on average, and up to 0.9 and 1.2; the surface energy is untested."}, "notes": ["The cut leaves half of one plane on each side, and a face that ends in a whole plane can have very different values.", "The cut breaks 5.2 Cu–Te (2.56 Å), 2.6 Cd–Se (2.66 Å) and 2.6 Cd–Te (2.81 Å) bonds per nm², for the two new faces together.", "The slab is bare and stoichiometric. A learned potential (PET-OMat) chose its cut and starting positions, from which r²SCAN+rVV10 relaxed it, with its middle held. A reconstruction may have been missed.", "The remaining notes are on the crystal's structure and ground state.", "The ground state's two gaps alone don't show whether spin–orbit coupling has inverted the bands.", "r²SCAN+rVV10 puts Cu's and Ag's filled d levels too high, so such a compound's gap is typically 0.6 to 1.1 eV too narrow, and can close."], "caution": "Some of these results are doubtful; see the notes after them.", "values": {"surface_energy_J_per_m2": 0.59, "ionisation_energy_eV": 4.79, "electron_affinity_eV": 4.61, "ionisation_energy_hse06_eV": 5.21, "electron_affinity_hse06_eV": 4.42, "gap_at_face_eV": 0.18, "tensile_surface_stress_averaged_over_directions_N_per_m": 0.2, "outer_atoms_move_out_from_slab_middle_A": {"Cd": -1.45}}, "structure": {"cell": {"a": 12.835, "b": 5.953, "c": 5.943, "beta": 116.65}, "sites": [["Cu", "4c", 0.2498, 0, 0.2764], ["Cd", "2a", 0, 0.4912, 0], ["Ge", "2b", 0, 0.0285, 0.5], ["Te", "4c", 0.1401, 0.7749, 0.8708], ["Se", "4c", 0.1336, 0.2421, 0.3976]], "relaxed_in": "r²SCAN+rVV10", "starting_structure": "a calculated one from the Open Quantum Materials Database", "slab": {"atoms": 64, "thickness_A": 21.2, "surface_cell": {"a": 5.95, "b": 12.84, "gamma": 90.0}}}, "ground_state": {"method": "r²SCAN+rVV10", "program": "dft", "energy_above_hull_meV_per_atom": 21, "magnetic_order": "none"}, "notes_on_the_results": {"notes": ["Relaxing moves Cd atoms by up to 1.5 Å, so the values are of a face that has rearranged, and may no longer end as it was cut.", "The values leave out spin–orbit coupling, which takes the crystal's gap from 0.18 to 0.11 eV, and can move both band edges. If it inverts the bands, the real face may have states that cross the gap."]}, "run_times": {"this_property": ["The learned potential PET-OMat, first guess at the structure, which DFT may not use (8 atoms): 9 s on 4 vCPUs (AMD EPYC).", "The learned potential PET-OMat, screening and relaxations of candidate slabs, 3 runs (at most 128 atoms): from 45 s (1 face) to 4.8 min (15 faces) on 16 vCPUs, summing to 6.5 min.", "r²SCAN+rVV10 relaxation in a fixed cell, 10 runs (cell with vacuum): from 29 s (24 atoms, 16 k-points, 4 steps) to 3.2 min (40 atoms, 36 k-points, 5 steps) on 16 vCPUs (AMD EPYC), summing to 15 min.", "r²SCAN+rVV10 single point, 17 runs: from 14 s (24 atoms, 9 k-points, cell with vacuum) to 2.8 min (40 atoms, 64 k-points, cell with vacuum) on 16 vCPUs (AMD EPYC), summing to 20 min.", "r²SCAN+rVV10 single point, 3 runs: from 32 s (8 atoms, 128 k-points) to 37 s (8 atoms, 150 k-points) on 4 vCPUs (AMD EPYC), summing to 1.7 min.", "r²SCAN+rVV10 single point with band energies, 2 runs (cell with vacuum): 66 s (32 atoms, 25 k-points, bands at 28 k-points) and 3.7 min (64 atoms, 15 k-points, bands at 18 k-points) on 16 vCPUs (AMD EPYC).", "r²SCAN+rVV10 single point with band energies, 2 runs (8 atoms, bands at 1 k-point): 12 s (75 k-points) and 15 s (5×5×5 k-mesh) on 4 vCPUs (AMD EPYC).", "HSE06 single point with band energies, 2 runs (8 atoms, 75 k-points): 38 s (bands at 1 k-point) and 41 s (bands at 5 k-points) on 16 vCPUs (AMD EPYC).", "HSE06 single point (8 atoms, 75 k-points): 91 s on 16 vCPUs (Intel Xeon).", "HSE06 single point, 4 runs (cell with vacuum): from 67 s (24 atoms, 9 k-points) to 6.7 min (48 atoms, 6 k-points) on 16 vCPUs (AMD EPYC), summing to 11 min.", "Together these used 16 vCPU-hours.", "These runs were for 4 cuts of its faces together."]}}